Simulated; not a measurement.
{"formula": "Cr3Ni", "space_group": "Cmmm", "property": "Bader charges", "method": {"name": "r²SCAN, with Bader's analysis of the density", "program": "our DFT code", "known_error": "In our tests on over 100 crystals, our DFT code's and VASP's mean charges of an element differed by 0.01 e in the median, and by about 0.3 e at most, in perchlorates, where our DFT code's match a calculation with all the electrons."}, "notes": ["Sites are numbered by element in the order of the structure's list, and are given only where an element's atoms differ by 0.05 e or more.", "A Bader charge is not an oxidation state: in a salt it's usually smaller, and in an alloy it also counts how the atoms share the space.", "Our own script averages the atoms' charges, and gives any maximum of the density on a bond between two like atoms of a non-metal or metalloid to those atoms.", "Electrons between the atoms, as in an electride, count as an atom's unless the density has a maximum there.", "The remaining notes are on the crystal's structure and ground state.", "r²SCAN puts the magnetic metals Cr, Fe and Co too low in energy beside many of their compounds, so one that has been made can seem unstable, most of all where that element is among its competing phases.", "r²SCAN can give a metal moments that are too large, or that the real one lacks, and can choose the wrong order."], "structure": {"cell": {"a": 3.031, "b": 4.019, "c": 8.089}, "sites": [["Cr", "2a", 0, 0, 0], ["Cr", "4l", 0, 0.5, 0.2593], ["Ni", "2d", 0, 0, 0.5]], "relaxed_in": "r²SCAN", "starting_structure": "a calculated one from the Alexandria database"}, "values": {"mean_charges_e": {"Cr": 0.18, "Ni": -0.53}, "charges_of_unlike_sites_e": {"Cr1": 0.03, "Cr2": 0.25}, "mean_basin_volumes_Å3": {"Cr": 12.2, "Ni": 12.8}}, "ground_state": {"method": "r²SCAN", "program": "our DFT code", "energy_above_hull_meV_per_atom": 68, "magnetic_order": "antiferromagnetic"}, "run_times": {"this_property": ["Our DFT code, r²SCAN single point with Bader charges (8 atoms, 864 k-points, spin-polarised): 42 s on 16 vCPUs (AMD EPYC)."]}}